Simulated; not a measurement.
{"formula": "SrRh2B2", "space_group": "I4/mmm", "property": "plasma frequency and Fermi velocity", "method": {"name": "r²SCAN", "program": "The DFT code and BoltzTraP2 26.3.1", "known_error": "In our tests on 28 metals, its plasma frequencies missed the measured ones by 13% in the median and were mostly too high, most of all in the magnets Fe and FeSn, at 1.7 and 2.6 times the measured."}, "notes": ["BoltzTraP2 interpolated the bands from 12054 irreducible k-points. The sums over the Fermi surface are at 300 K, without spin–orbit coupling. The plasma frequency is Drude's, unscreened. All electrons are taken to have one mean free path λ, which isn't calculated. Correlations that make electrons heavier are left out."], "values": {"plasma_frequency_eV": 2.34, "rms_fermi_velocity_1e5_m_per_s": 5.21, "resistivity_times_mean_free_path_1e-16_ohm_m2": 49.2, "lowest_plasma_frequency_eV": 1.78, "highest_plasma_frequency_eV": 2.58, "resistivity_times_mean_free_path_along_best_axis_1e-16_ohm_m2": 42.4, "resistivity_times_mean_free_path_along_worst_axis_1e-16_ohm_m2": 72.5}, "structure": {"cell": {"a": 3.889, "c": 10.594}, "sites": [["Sr", "2a", 0, 0, 0], ["Rh", "4d", 0, 0.5, 0.25], ["B", "4e", 0, 0, 0.3251]], "relaxed_in": "r²SCAN", "starting_structure": "a calculated one from the Alexandria database"}, "ground_state": {"method": "r²SCAN", "program": "dft", "energy_above_hull_meV_per_atom": 32, "magnetic_order": "none"}, "notes_on_the_results": {"notes": ["The plasma frequency is 2.58 eV in the ab plane and 1.78 along c, with a root mean square of 2.34. On their own k-mesh, these sums have 0.12 states per eV and atom at the Fermi level.", "The resistivity times λ is 42.4 × 10⁻¹⁶ Ω m² in the ab plane and 72.5 along c, with a harmonic mean of 49.2.", "The remaining notes are on the crystal's structure and ground state.", "The crystal lies 32 meV per atom above another structure of this formula, a measured one (COD 7209441) in space group Fddd."]}, "run_times": {"this_property": ["r²SCAN single point with band energies, 7 runs (5 atoms, 576 k-points): from 8 s (bands at 89 k-points) to 16 s (bands at 320 k-points) on 4 vCPUs (AMD EPYC), summing to 86 s.", "r²SCAN single point with band energies, 9 runs (5 atoms, 576 k-points): from 7 s (bands at 556 k-points) to 16 s (bands at 2,175 k-points) on 16 vCPUs (AMD EPYC), summing to 98 s.", "BoltzTraP2, band interpolation and Boltzmann transport, 4 runs (5 atoms, 4 bands): from 6 s (264 irreducible k-points) to 20 s (1,635 irreducible k-points) on 4 vCPUs, summing to 43 s.", "BoltzTraP2, band interpolation and Boltzmann transport, 2 runs (5 atoms, 4 bands): 85 s (4,350 irreducible k-points) and 13 min (12,054 irreducible k-points) on 32 vCPUs.", "Together these used 8.1 vCPU-hours."]}}